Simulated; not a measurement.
{"formula": "BaCu4VO(PO4)4", "space_group": "P42_12", "property": "band gap", "method": {"name": "HSE06, without phonons or spin–orbit coupling", "program": "dft", "known_error": "In our tests on 44 magnetic insulators of 3d metals, HSE06 missed the measured gap, mostly an edge of absorption, by 0.7 eV on average, and was usually too wide."}, "notes": ["Whether the gap is direct is judged in the zone of the magnetic cell, which is twice as large as the crystal's primitive cell and folds its bands.", "Excitations within a partly filled d shell can absorb light far below this gap.", "The remaining notes are on the crystal's structure and ground state.", "r²SCAN+U can choose the wrong magnetic order, or give one to a crystal that really has none."], "values": {"band_gap_eV": 3.36, "gap_type": "direct", "least_direct_gap_eV": 3.36, "sizes_of_the_largest_moments_within_atomic_spheres_μB": {"Cu": 0.76, "V": 0.72}}, "structure": {"cell": {"a": 9.558, "c": 7.192}, "sites": [["Ba", "2a", 0, 0, 0], ["Cu", "8g", 0.0167, 0.2653, 0.4048], ["V", "2c", 0, 0.5, 0.9782], ["P", "8g", 0.1865, 0.7221, 0.7378], ["O", "2c", 0, 0.5, 0.2048], ["O", "8g", 0.0986, 0.6695, 0.9008], ["O", "8g", 0.1197, 0.8409, 0.2722], ["O", "8g", 0.1329, 0.6532, 0.5525], ["O", "8g", 0.1584, 0.1836, 0.2438]], "relaxed_in": "r²SCAN+U (U = 1 eV on V)", "starting_structure": "a measured one from the Crystallography Open Database"}, "ground_state": {"method": "r²SCAN+U", "program": "dft", "energy_above_hull_meV_per_atom": 0, "band_gap_eV": 1.13, "magnetic_order": "antiferromagnetic"}, "run_times": {"this_property": ["HSE06 single point with band energies (108 atoms, 4 k-points, bands at 1 k-point, spin-polarised): 4.7 min on 32 vCPUs (AMD EPYC)."]}}